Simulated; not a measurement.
{"material": "A free film of tetragonal (P4₂/nmc) ZrO2 with (101) faces, 6 layers of cations thick, at its crystal's own lattice, bare, doped with 1 × (2 Sc for Zr and 1 O vacancy) in the cell", "series": ["A free film of tetragonal (P4₂/nmc) ZrO2 with (101) faces, 6 layers of cations thick, at its crystal's own lattice, bare, doped with 1 × (a dopant's neutral group) in the cell. What changes is the dopant.", "A free film of a compound in the phase tetragonal (P4₂/nmc) with (101) faces, 6 layers of cations thick, at its crystal's own lattice, bare, doped with 1 × (2 Sc for the host's cation and 1 O vacancy) in the cell. What changes is the compound.", "A free film of ZrO2, 6 layers of cations thick, with 4 in each, at its crystal's own lattice, doped with 1 × (2 Sc for Zr and 1 O vacancy) in the cell. What changes is the phase and its face."], "method": "Plane-wave PAW DFT in VASP 6.6.1, with static nuclei and a 600 eV cutoff, on a neutral periodic film of Zr22Sc2O47 with 14 Å of vacuum and a dipole correction. It was cut from the crystal's r²SCAN+rVV10 structure (indexed on a cell of 3.595, 3.595 and 5.204 Å at 90.0°, 90.0° and 90.0°), with a face of 7.189 × 7.275 Å at 60.4°. Energies are on a 1×2 k-mesh that is shifted off Γ. Levels are on a 2×2 one with Γ, which can miss a band's edge, and so are HSE06's energies, as differences from r²SCAN+rVV10's. One-shot HSE06 is HSE06's energy and levels on r²SCAN+rVV10's orbitals, without self-consistency. There is no vibrational energy, substrate or electrode. The cell has 24 cation sites, 4 in each layer, so the dopants aren't dilute. At each depth the learned potential PET-MAD, with an electrostatic term of ours, searched their sites and surroundings, from the undoped film's r²SCAN+rVV10 structure. The dopants stay in the named layers of cations, or for an anion beside them, and anything that only balances their charge may lie about a layer further. The middle is only 2 layers under a face's, so it isn't the bulk. It is both central layers, which dopants may share, so the sign of the vacuum's step there can depend on which the search took. r²SCAN+rVV10 relaxed the lowest few, with every atom free and steps from PET-MAD, and the other functionals' values are single points on the lowest that keeps the phase, or failing that the lowest. For the solution energy the undoped film takes up 2 cations of bixbyite Sc2O3 and gives off 2 cations of monoclinic ZrO2. By our own mark, a doped film keeps its phase if the bonds of the half of its cations that lie furthest from the dopants are, as vectors, within 0.16 Å of the undoped film's on average.", "known_errors": ["r²SCAN+rVV10's segregation energies, against 4 estimated from annealed surfaces (Y in ZrO2 and Al2O3, Ca in MgO and Mg in Al2O3): 143% off on average (our mark is 50%), and 3 are too large in size; 4 of 4 have the right sign. This missed our marks. Their trends across dopants, and the solution energies, are unchecked.", "The crystals' ionisation energies in HSE06, one-shot or self-consistent, against 9 from photoemission on oxides and GaN: 7% off on average (our mark is 10%), and 3 are too large in size; the changes between them are 71% off (mark 50%), and 24 of 27 go the right way. This missed our marks.", "A search with twice the effort, from another seed, found a lower form, by over 0.05 eV a cell, in 3 of 35 of the dopants' depths that keep their phase. The largest gain was 1.05 eV a cell, or 70% of their mean solution energy.", "In PBEsol, Quantum ESPRESSO's energies for each area differ from VASP's by 1.1% on average, in 82 of our bare films.", "On average over the 319 of our bare ZrO2 films that had both, one-shot HSE06 differs from self-consistent HSE06 by 0.2% in the energy for each area, +0.05 eV (+0.6%) in the ionisation energy and +0.12 eV (+2.4%) in the gap.", "A dopant's own empty level may be further off. One-shot gaps are wider than self-consistent ones by 10% in TiO2, 32% in CeO2, and within 5% of them in our other compounds that had both.", "A doped film often has several nearly tied forms, and which is lowest can change the vacuum's step by 1 eV, or as much as its whole size."], "doubts": ["Some of these results are doubtful; see the notes after them."], "thickness_at_the_crystal's_density_nm": 1.77, "segregation_energy_eV_per_Sc": {"about": "The film's energy with the dopants there, over that with them in its middle.", "in the top layer": {"r²SCAN+rVV10": -0.513, "r²SCAN": -0.492, "PBEsol": -0.466, "LDA": -0.482, "one-shot HSE06": -0.479, "methods_agree_on_the_sign": "yes"}, "in the second layer": {"r²SCAN+rVV10": -0.475, "r²SCAN": -0.468, "PBEsol": -0.448, "LDA": -0.463, "one-shot HSE06": -0.471, "methods_agree_on_the_sign": "yes"}}, "about_the_edges": "Against the vacuum beside each face. The film's own edges are its last filled and first empty levels, wherever in the film they lie.", "the_undoped_film's_own_edges_eV": {"r²SCAN+rVV10": {"top": {"ionisation_energy": 7.14, "electron_affinity": 2.93}, "bottom": {"ionisation_energy": 7.14, "electron_affinity": 2.93}, "gap": 4.21}, "one-shot HSE06": {"top": {"ionisation_energy": 7.88, "electron_affinity": 2.45}, "bottom": {"ionisation_energy": 7.88, "electron_affinity": 2.45}, "gap": 5.44}}, "about_the_sites": "Coordinations are Hoppe's effective ones, with their weighted bond lengths, and charges are Bader's. A vacancy's place is the undoped film's O site that is left over when the others are paired with the doped film's anions. Those often move so that two or more sites share the vacancy, and another of them, a few Å away, could then as well have been given.", "with_the_dopants": {"in the top layer": {"search": "PET-MAD relaxed 804 starts, of which 137 left the phase, and r²SCAN+rVV10 relaxed 3. Of PET-MAD's starts, 8 came from the forms that like dopants or hosts take. The others ended +0.00 and +0.13 eV from this one.", "r²SCAN+rVV10_change_in_the_bonds_far_from_them_A": 0.01, "that_change_in_each_layer_from_the_top_A": [0.48, 0.23, 0.06, 0.02, 0.01, 0.01], "solution_energy_eV_per_Sc": {"r²SCAN+rVV10": 0.009, "r²SCAN": -0.026, "PBEsol": -0.016, "LDA": 0.072, "one-shot HSE06": -0.058, "methods_agree_on_the_sign": "no"}, "change_from_the_undoped_film_in_the_top's_vacuum_over_the_bottom's_eV": {"r²SCAN+rVV10": -0.21, "r²SCAN": -0.2, "PBEsol": -0.22, "LDA": -0.21}, "the_film's_own_edges_eV": {"r²SCAN+rVV10": {"top": {"ionisation_energy": 6.6, "electron_affinity": 2.66}, "bottom": {"ionisation_energy": 6.81, "electron_affinity": 2.87}, "gap": 3.94}, "one-shot HSE06": {"top": {"ionisation_energy": 7.35, "electron_affinity": 2.17}, "bottom": {"ionisation_energy": 7.55, "electron_affinity": 2.38}, "gap": 5.17}}, "r²SCAN+rVV10_sites": [{"what": "Sc", "depth_under_the_top_layer_A": -0.03, "coordination": 5.5, "bond_A": 2.129, "bader_charge_e": 2.12}, {"what": "Sc", "depth_under_the_top_layer_A": 0.17, "distances_to_those_before_A": [3.41], "coordination": 5.4, "bond_A": 2.146, "bader_charge_e": 2.11}, {"what": "O vacancy", "depth_under_the_top_layer_A": 0.65, "distances_to_those_before_A": [2.18, 4.17]}]}, "in the second layer": {"search": "PET-MAD relaxed 876 starts, of which 166 left the phase, and r²SCAN+rVV10 relaxed 4. Of PET-MAD's starts, 9 came from the forms that like dopants or hosts take. The others ended -0.15 (out of the phase), +0.00 and +0.01 eV from this one.", "r²SCAN+rVV10_change_in_the_bonds_far_from_them_A": 0.02, "that_change_in_each_layer_from_the_top_A": [0.52, 0.3, 0.09, 0.02, 0.01, 0.03], "solution_energy_eV_per_Sc": {"r²SCAN+rVV10": 0.047, "r²SCAN": -0.001, "PBEsol": 0.001, "LDA": 0.092, "one-shot HSE06": -0.05, "methods_agree_on_the_sign": "no"}, "change_from_the_undoped_film_in_the_top's_vacuum_over_the_bottom's_eV": {"r²SCAN+rVV10": -0.92, "r²SCAN": -0.92, "PBEsol": -0.85, "LDA": -0.85}, "the_film's_own_edges_eV": {"r²SCAN+rVV10": {"top": {"ionisation_energy": 6.22, "electron_affinity": 1.96}, "bottom": {"ionisation_energy": 7.14, "electron_affinity": 2.88}, "gap": 4.26}, "one-shot HSE06": {"top": {"ionisation_energy": 6.96, "electron_affinity": 1.46}, "bottom": {"ionisation_energy": 7.88, "electron_affinity": 2.39}, "gap": 5.5}}, "r²SCAN+rVV10_sites": [{"what": "Sc", "depth_under_the_top_layer_A": 2.88, "coordination": 6.4, "bond_A": 2.186, "bader_charge_e": 2.14}, {"what": "Sc", "depth_under_the_top_layer_A": 2.83, "distances_to_those_before_A": [3.63], "coordination": 6.7, "bond_A": 2.188, "bader_charge_e": 2.14}, {"what": "O vacancy", "depth_under_the_top_layer_A": 0.6, "distances_to_those_before_A": [4.13, 4.2]}]}, "in the middle": {"search": "PET-MAD relaxed 761 starts, of which 686 left the phase, and r²SCAN+rVV10 relaxed 4. Of PET-MAD's starts, 11 came from the forms that like dopants or hosts take. The others ended -0.57 (out of the phase), +0.07 and +0.12 eV from this one.", "r²SCAN+rVV10_change_in_the_bonds_far_from_them_A": 0.14, "that_change_in_each_layer_from_the_top_A": [0.04, 0.03, 0.1, 0.33, 0.52, 0.38], "solution_energy_eV_per_Sc": {"r²SCAN+rVV10": 0.521, "r²SCAN": 0.466, "PBEsol": 0.449, "LDA": 0.555, "one-shot HSE06": 0.421, "methods_agree_on_the_sign": "yes"}, "change_from_the_undoped_film_in_the_top's_vacuum_over_the_bottom's_eV": {"r²SCAN+rVV10": 0.36, "r²SCAN": 0.36, "PBEsol": 0.33, "LDA": 0.33}, "the_film's_own_edges_eV": {"r²SCAN+rVV10": {"top": {"ionisation_energy": 7.15, "electron_affinity": 2.98}, "bottom": {"ionisation_energy": 6.79, "electron_affinity": 2.61}, "gap": 4.17}, "one-shot HSE06": {"top": {"ionisation_energy": 7.89, "electron_affinity": 2.48}, "bottom": {"ionisation_energy": 7.53, "electron_affinity": 2.12}, "gap": 5.41}}, "r²SCAN+rVV10_sites": [{"what": "Sc", "depth_under_the_top_layer_A": 8.86, "coordination": 6.6, "bond_A": 2.198, "bader_charge_e": 2.14}, {"what": "Sc", "depth_under_the_top_layer_A": 8.77, "distances_to_those_before_A": [3.57], "coordination": 6.4, "bond_A": 2.188, "bader_charge_e": 2.14}, {"what": "O vacancy", "depth_under_the_top_layer_A": 11.12, "distances_to_those_before_A": [4.21, 4.23]}]}}, "r²SCAN+rVV10_structure_with_the_dopants_in_the_top_layer": {"cell_A": [[7.189, 0.0, 0.0], [3.595, 6.325, 0.0], [0.0, 0.0, 30.5]], "fractional_positions": {"O": "0.6246 0.2844 0.7699; 0.6020 0.7674 0.7603; 0.1778 0.1500 0.7603; 0.1374 0.7765 0.7594; 0.7737 0.9542 0.7185; 0.2854 0.4192 0.7157; 0.8093 0.4201 0.7141; 0.4268 0.6617 0.6789; 0.9892 0.0622 0.6709; 0.9395 0.6357 0.6694; 0.4551 0.0693 0.6689; 0.6074 0.2988 0.6325; 0.1069 0.2936 0.6252; 0.6286 0.7385 0.6161; 0.1519 0.7335 0.6160; 0.7734 0.9674 0.5790; 0.2751 0.9632 0.5743; 0.8051 0.3953 0.5684; 0.3116 0.3930 0.5680; 0.9438 0.6242 0.5297; 0.4443 0.6232 0.5282; 0.9732 0.0568 0.5189; 0.4833 0.0564 0.5187; 0.1127 0.2865 0.4805; 0.6133 0.2859 0.4799; 0.6483 0.7170 0.4709; 0.1464 0.7178 0.4706; 0.2832 0.9468 0.4321; 0.7830 0.9463 0.4317; 0.3146 0.3816 0.4221; 0.8158 0.3813 0.4221; 0.4513 0.6076 0.3831; 0.9520 0.6072 0.3830; 0.9841 0.0450 0.3742; 0.4836 0.0455 0.3742; 0.6220 0.2711 0.3339; 0.1218 0.2709 0.3339; 0.6496 0.7108 0.3256; 0.1484 0.7108 0.3255; 0.2872 0.9329 0.2879; 0.7859 0.9342 0.2877; 0.3229 0.3698 0.2796; 0.8224 0.3707 0.2796; 0.4584 0.5950 0.2370; 0.9583 0.5958 0.2369; 0.9803 0.0429 0.2303; 0.4778 0.0423 0.2301", "Zr": "0.4620 0.5931 0.7447; 0.9377 0.1111 0.7422; 0.2813 0.4369 0.6496; 0.7779 0.9452 0.6477; 0.7895 0.4424 0.6474; 0.2873 0.9348 0.6408; 0.1269 0.7597 0.5486; 0.1218 0.2674 0.5484; 0.6244 0.7609 0.5478; 0.6264 0.2583 0.5476; 0.4642 0.5833 0.4515; 0.9635 0.0847 0.4511; 0.9651 0.5824 0.4511; 0.4643 0.0852 0.4509; 0.3032 0.9067 0.3554; 0.8031 0.9069 0.3552; 0.8012 0.4125 0.3535; 0.3008 0.4125 0.3534; 0.6452 0.2315 0.2611; 0.1461 0.2290 0.2610; 0.6325 0.7456 0.2572; 0.1323 0.7454 0.2571", "Sc": "0.4617 0.1108 0.7423; 0.9313 0.6435 0.7357"}}, "notes_on_the_results": {"doubts": ["The film with the dopants in the second layer is only metastable. Another, in which the bonds far from them change by 0.46 Å, lies 0.15 eV a cell lower in r²SCAN+rVV10. No barrier towards the lower film was calculated, so this one may only rest on a shoulder on the way there.", "The film with the dopants in the middle is only metastable. Another, in which the bonds far from them change by 0.44 Å, lies 0.57 eV a cell lower in r²SCAN+rVV10. No barrier towards the lower film was calculated, so this one may only rest on a shoulder on the way there.", "With the dopants in the middle, the bonds of a face's layer change by 0.38 Å, though the film passes our mark, so the values that count from it include that rearrangement.", "The undoped film may have such a lower form too, whether or not its own record has found one, so this doesn't show that the dopants cause it."]}, "run_times": ["a crystal's r²SCAN+rVV10 relaxation in VASP, with steps from PET-MAD, 3 runs (12 to 40 atoms): 274 to 2,091 s each on 16 vCPUs (AMD EPYC).", "a search of the faces with the learned potential PET-MAD, 2 runs (72 atoms): 197 to 273 s each on 16 vCPUs (Intel Xeon).", "a film's r²SCAN+rVV10 relaxation in VASP, with steps from PET-MAD, 14 runs (71 to 72 atoms): 774 to 2,493 s each on 16 vCPUs (AMD EPYC, Intel Xeon).", "a search of the dopants' sites with the learned potential PET-MAD, 12 runs (71 atoms): 424 to 1,039 s each on 32 vCPUs (AMD EPYC, Intel Xeon).", "a search of the dopants' sites with the learned potential PET-MAD, 5 runs (71 atoms): 37 to 131 s each on 8 vCPUs (AMD EPYC, Intel Xeon).", "a film's single points in VASP, in r²SCAN+rVV10, r²SCAN, PBEsol and the LDA, with Bader's charges by critic2, 4 runs (71 to 72 atoms): 1,569 to 1,877 s each on 16 vCPUs (AMD EPYC).", "a film's one-shot HSE06 single point in VASP, after one in r²SCAN+rVV10, 4 runs (71 to 72 atoms): 1,314 to 1,552 s each on 32 vCPUs (AMD EPYC, Intel Xeon).", "a crystal's single points in VASP, in r²SCAN+rVV10, r²SCAN, PBEsol and the LDA, with Bader's charges by critic2 (12 atoms): 263 s on 8 vCPUs (AMD EPYC).", "a crystal's one-shot HSE06 single point in VASP, after one in r²SCAN+rVV10, 2 runs (12 atoms): 197 to 312 s each on 8 vCPUs (AMD EPYC).", "a crystal's single points in VASP, in r²SCAN+rVV10, r²SCAN, PBEsol and the LDA, with Bader's charges by critic2, 2 runs (12 to 40 atoms): 179 to 1,396 s each on 16 vCPUs (AMD EPYC).", "a crystal's one-shot HSE06 single point in VASP, after one in r²SCAN+rVV10 (40 atoms): 729 s on 16 vCPUs (AMD EPYC)."]}